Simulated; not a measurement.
{"formula": "Y5Si3", "space_group": "P6_3/mcm", "property": "relaxed structure and ground state", "method": {"name": "vdW-DF2", "program": "VASP 6.6.1", "in_general": "The crystal is relaxed with density functional theory in VASP, a plane-wave PAW code, using vdW-DF2, a nonlocal van der Waals functional, with spin. DFT starts from a learned potential's guess (PET-MAD or PET-OMat) where that lies near the starting structure, and from the starting structure too where the guess goes far. A few collinear magnetic orders are tried wherever a moment survives, and the relaxation keeps the starting symmetry unless such an order lowers it. All this is at 0 K, for perfectly ordered crystals, without zero-point energy, spin–orbit coupling or a Hubbard U. VASP gives the energies, forces and stresses, and our own optimiser moves the atoms and the cell, with the stress corrected for the finite cutoff."}, "structure": {"cell": {"a": 8.556, "c": 6.513}, "sites": [["Y", "4d", "1/3", "2/3", 0], ["Y", "6g", 0.2421, 0, 0.25], ["Si", "6g", 0.6071, 0, 0.25]], "relaxed_in": "vdW-DF2", "starting_structure": "a calculated one from the Materials Project", "before_relaxation": {"space_group": "P6_3/mcm", "cell": {"a": 8.453, "c": 6.401}, "sites": [["Y", "4d", "1/3", "2/3", 0], ["Y", "6g", 0.2434, 0, 0.25], ["Si", "6g", 0.6061, 0, 0.25]]}}, "values": {"volume_Å3_per_atom": 25.81, "density_g_per_cm3": 4.25, "formation_energy_eV_per_atom": -0.612, "band_gap_eV": 0.0, "magnetic_order": "none"}, "notes_on_the_results": {"notes": ["Relaxed Y₅Si₃: space group P6_3/mcm, 16 atoms in the primitive cell, 25.81 Å³ per atom, 4.25 g/cm³", "Neighbours: Y1 has 6 Si at 3.10 Å and 8 Y (2 at 3.26 and 6 at 3.69 Å). Y2 has 5 Si (2 at 2.94, 1 at 3.12 and 2 at 3.50 Å) and 6 Y (2 at 3.59 and 4 at 3.69 Å). Si has 9 Y (7 at 2.94 to 3.12 and 2 at 3.50 Å). The shortest Si–Si distance is 3.74 Å.", "Formation energy: −0.612 eV per atom, from hcp Y (space group P6_3/mmc) and Si (space group Fd-3m).", "Magnetism: no moments. No lower state came from starting with parallel spins.", "Band gap (vdW-DF2): none, so it is a metal. The density of states at the Fermi level, averaged over about 0.1 eV, is 0.57 per eV per atom."]}, "run_times": {"this_calculation": ["VASP, vdW-DF2 single point, 4 runs (16 atoms): from 1.9 min (3×3×3 k-mesh, spin-polarised, light settings) to 7.3 min (150 k-points) on 32 vCPUs, summing to 16 min.", "The learned potential PET-OMat, finite-difference Hessian to precondition DFT's relaxation (16 atoms): 11 s on 4 vCPUs (AMD EPYC).", "VASP, vdW-DF2 relaxation (16 atoms, 80 k-points, 6 steps): 15 min on 32 vCPUs (Intel Xeon).", "VASP, vdW-DF2 single point with band energies (16 atoms, 150 k-points, bands at 35 k-points): 11 min on 32 vCPUs (AMD EPYC).", "Together these used 22 vCPU-hours."]}}